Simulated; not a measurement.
{"property": "core-level binding energies and their shifts (XPS)", "surface": "bare Si(100), with buckled dimers (p(2×2))", "species": "Si(OEt)4 (tetraethoxysilane), adsorbed whole. 1 of its O is bonded to 1 Si of the surface.", "structure_from": "r²SCAN+rVV10 in our DFT code relaxed it, after a search with a learned potential. It's the lowest structure found in which the adsorbate stays whole, but the search also met a lower product of a reaction. In that functional it lies at -1.64 eV from the clean slab and the free adsorbate.", "series": ["Core levels after adsorption of the compounds SiX4 on bare Si(100), with buckled dimers (p(2×2)), changing the ligands", "Core levels after adsorption of Si(OEt)4 on the bare (100) faces of group IV, changing the crystal", "Core levels after adsorption of Si(OEt)4 on Si(100), changing how the surface is ended"], "slab": "The slab was cut from the bulk crystal, with 7 atomic layers and an H-capped back. The lowest 2 layers and their H are held. Here its cell has 57 Si, 36 H, 8 C and 4 O in all, on 1.18 nm², which makes 0.85 of the added species per nm². The p(2×2) buckling stands in for the real face's closely related c(4×2).", "definition": "A binding energy is the energy that takes one electron out of that atom's core shell, with the other electrons relaxed and the nuclei held, as in the main line of an X-ray photoelectron spectrum (XPS). It counts from the clean face's vacuum level, with the substrate's own lines held where they are on the clean face, as spectra are aligned in practice. A measured spectrum counts from the sample's Fermi level, and so lies several eV lower, so it's the distances between the lines here, the substrate's included, that compare with one. A shift is this line less the other, so that a positive one is a higher binding energy. Its initial-state part is the change in the depth of the shell's Kohn–Sham level without a hole, and its final-state part is the rest, which is negative where the hole is better screened. Satellites, multiplets and vibrations are left out.", "method": "Plane-wave PAW DFT in VASP 6.6.1, in r²SCAN, HSE06 and PBEsol, all on that one structure, with a cutoff of 450 eV, real-space projectors, Gaussian smearing of 0.05 eV, a shifted 2×2 mesh, and the Coulomb kernel cut off across the vacuum. The PAW files are Si_GW, H, C and O. Each energy is the difference of two self-consistent total energies, with and without the hole (ΔSCF). The hole is spherical and has no spin, and the rest of the core is frozen. The runs have no spin. The electron leaves the slab. Our own classical correction turns the thin slab, with a hole in every cell, into a thick solid with one hole. It treats the hole as a charge in a layered dielectric (after Komsa and Pasquarello, Phys. Rev. Lett. 110, 095505, 2013), whose permittivity is the slab's own answer to a field in r²SCAN. With a hole the bands' fillings are held, with few or no empty bands, so VASP's warnings of too few bands and of their order are expected. The energy is minimised until a step gains under 3 meV, or for at most 16 steps (twice, if those still gain over 30), in PBEsol from the ground state's orbitals, and then in each other functional from the last one's. That aims at the state which grows out of the ground state, though where the hole pulls an empty level down, electrons can drift into it. HSE06 took one point of that mesh, plus r²SCAN's change from there to the whole mesh. Charges are Bader's, from critic2, and count the hole's own. They're only a rough guide to a shift, since a hole makes its atom's basin swell, and the border between two atoms of one element moves easily. So a species' gain of Bader electrons overstates what the hole draws from the slab, most of all where its atom is bonded to the surface. A bond here is a distance within about 0.4 Å of the sum of two covalent radii.", "scale": "The calculation gives only differences, so each functional is made to match one measured line of each element, which no shift depends on: Si 2p3/2 at 107.1 eV in SiH4 gas (our estimate from the 107.3 eV that Ozaki et al., 2016 give for Si 2p, which we take for the doublet's centre); O 1s at 539.9 eV in H2O gas (as given by Ozaki et al., 2016); C 1s at 290.84 eV in CH4 gas (as given by Wang and Chong, 2025).", "known_errors": "Our lab check was on bare and ended faces of Si, Ge, diamond and SiC, small organic molecules on Si and Ge, and bare III–V faces. r²SCAN missed 31 measured shifts between two lines of one element in one sample by 0.12 eV on average, or 25% of their mean size (HSE06 by 0.12 eV and PBEsol by 0.14 eV), and by 0.6 at most, and had the right sign in 24 of the 25 of 0.2 eV or more. It missed 6 distances between lines of unlike elements by 0.17 eV on average, or 0.06% (HSE06 by 0.16 eV and PBEsol by 0.24 eV), and by 0.3 at most. In a change of those from one species or surface to another it missed by 0.23 eV, or 25% of the changes' mean size. That met our own marks. It had no case like this one, with such a species on this sort of substrate, so these values' errors may be larger. On the molecules by which we chose the PAW files, r²SCAN's shifts differed on average from those of all-electron PySCF, whose whole core relaxes, by 0.18 eV for Si (7%; 6 molecules; 0.11 eV in the final-state part alone), 0.03 eV for O (2%; 8 molecules; 0.05 eV in the final-state part alone) and 0.05 eV for C (1%; 10 molecules; 0.03 eV in the final-state part alone). In tests on a few insulators and semiconductors, a line moved by 0.03 eV on average and 0.16 at most with the holes twice as far apart, at the same coverage (21 holes, in PBEsol); by 0.03 eV on average and 0.10 at most with a thicker slab (9 holes, in PBEsol); by 0.01 eV on average and 0.08 at most with a finer k-mesh (15 holes, in PBEsol); by 0.03 eV on average and 0.13 at most with a cutoff of 600 eV and exact projectors (9 holes, in r²SCAN). No shift of a surface species from a free molecule was checked against measurements, and such a one also has the error of the face's vacuum level. The lines are for this coverage, and include the field of the species in the other cells. In three PBEsol tests outside metals, a quarter of the coverage moved a line by 0.14 to 0.37 eV, or 14 to 27% of the species' change to the vacuum level. A line also depends on its structure: bonds 0.02 Å shorter moved one molecule's Hf 4f by 0.22 eV.", "substrate": {"about": "Its own lines are of a hole on one atom near the clean slab's middle, which is only 4 Å under its outermost atoms, moved by their initial-state shifts to the mean of that element's atoms there.", "binding_energy_eV": {"Si 2p3/2": {"r²SCAN": 104.24, "HSE06": 104.29, "PBEsol": 104.34}}, "standard_deviation_of_those_atoms'_levels_in_r²SCAN_eV": {"Si": 0.17}, "electronic_permittivity_in_the_slab's_middle_in_r²SCAN": 12.7, "change_of_the_vacuum_level_from_the_clean_face's_in_r²SCAN_eV": -1.17}, "lines": [{"line": "Si 2p3/2", "atom": "Si1", "which_is": "Si in Si(OEt)4, bonded to 4 O", "atoms_like_it_with_itself": 1, "bond_lengths_ang": {"O": [1.6, 1.6, 1.61, 1.72]}, "height_over_the_clean_face's_outermost_heavy_atom_ang": 2.7, "binding_energy_eV": {"r²SCAN": 108.4, "HSE06": 108.43, "PBEsol": 108.13}, "shifts": [{"from": "the substrate's own line", "eV": {"r²SCAN": 4.16, "HSE06": 4.14, "PBEsol": 3.79}, "initial-state_part_in_r²SCAN_eV": 2.08, "final-state_part_in_r²SCAN_eV": 2.08}, {"from": "free Si(OEt)4's Si bonded to 4 O", "eV": {"r²SCAN": 0.9, "HSE06": 0.88, "PBEsol": 0.78}, "initial-state_part_in_r²SCAN_eV": 2.26, "final-state_part_in_r²SCAN_eV": -1.36}], "in_r²SCAN": {"bader_charge_without_and_with_the_hole_e": [3.19, 3.39], "species'_gain_of_bader_electrons_with_the_hole": 0.15, "correction_for_the_hole's_images_already_included_eV": 3.04}}, {"line": "O 1s", "atom": "O2", "which_is": "O in Si(OEt)4, bonded to C and Si, and to Si of the surface", "atoms_like_it_with_itself": 1, "bond_lengths_ang": {"C": [1.5], "Si": [1.72], "surface Si": [1.87]}, "height_over_the_clean_face's_outermost_heavy_atom_ang": 1.3, "binding_energy_eV": {"r²SCAN": 538.93, "HSE06": 538.9, "PBEsol": 538.87}, "shifts": [{"from": "free Si(OEt)4's O bonded to C and Si", "eV": {"r²SCAN": 1.37, "HSE06": 1.36, "PBEsol": 1.21}, "initial-state_part_in_r²SCAN_eV": 3.58, "final-state_part_in_r²SCAN_eV": -2.21}], "in_r²SCAN": {"bader_charge_without_and_with_the_hole_e": [-1.46, -0.88], "species'_gain_of_bader_electrons_with_the_hole": 0.18, "correction_for_the_hole's_images_already_included_eV": 2.78}}, {"line": "C 1s", "atom": "C3", "which_is": "C in Si(OEt)4, bonded to 2 H, O and C", "atoms_like_it_with_itself": 3, "bond_lengths_ang": {"H": [1.09, 1.1], "O": [1.44], "C": [1.51]}, "height_over_the_clean_face's_outermost_heavy_atom_ang": 3.4, "binding_energy_eV": {"r²SCAN": 292.15, "HSE06": 292.17, "PBEsol": 292.04}, "shifts": [{"from": "free Si(OEt)4's C bonded to 2 H, O and C", "eV": {"r²SCAN": 0.15, "HSE06": 0.13, "PBEsol": 0.05}, "initial-state_part_in_r²SCAN_eV": 1.5, "final-state_part_in_r²SCAN_eV": -1.35}], "in_r²SCAN": {"bader_charge_without_and_with_the_hole_e": [0.52, -0.57], "species'_gain_of_bader_electrons_with_the_hole": 0.14, "range_of_the_like_atoms'_initial-state_shifts_from_this_one_eV": [-0.04, 0.06], "correction_for_the_hole's_images_already_included_eV": 3.17}}, {"line": "C 1s", "atom": "C4", "which_is": "C in Si(OEt)4, bonded to 2 H, O and C", "atoms_like_it_with_itself": 1, "bond_lengths_ang": {"H": [1.09, 1.09], "O": [1.5], "C": [1.5]}, "height_over_the_clean_face's_outermost_heavy_atom_ang": 1.3, "doubt": "Its energy was slow to settle, probably as electrons drifted into a level that the hole pulls down. So every functional's value may include some or all of that transfer, and a measured line may be split, or lie higher. ", "binding_energy_eV": {"r²SCAN": 292.01, "HSE06": 292.09, "PBEsol": 291.83}, "shifts": [{"from": "free Si(OEt)4's C bonded to 2 H, O and C", "eV": {"r²SCAN": 0.01, "HSE06": 0.05, "PBEsol": -0.15}, "initial-state_part_in_r²SCAN_eV": 1.99, "final-state_part_in_r²SCAN_eV": -1.98}], "in_r²SCAN": {"bader_charge_without_and_with_the_hole_e": [0.29, -0.7], "species'_gain_of_bader_electrons_with_the_hole": 0.21, "correction_for_the_hole's_images_already_included_eV": 2.78}}, {"line": "O 1s", "atom": "O5", "which_is": "O in Si(OEt)4, bonded to C and Si", "atoms_like_it_with_itself": 3, "bond_lengths_ang": {"C": [1.44], "Si": [1.6]}, "height_over_the_clean_face's_outermost_heavy_atom_ang": 3.7, "binding_energy_eV": {"r²SCAN": 538.1, "HSE06": 538.06, "PBEsol": 538.11}, "shifts": [{"from": "free Si(OEt)4's O bonded to C and Si", "eV": {"r²SCAN": 0.54, "HSE06": 0.51, "PBEsol": 0.44}, "initial-state_part_in_r²SCAN_eV": 1.79, "final-state_part_in_r²SCAN_eV": -1.25}], "in_r²SCAN": {"bader_charge_without_and_with_the_hole_e": [-1.39, -0.78], "species'_gain_of_bader_electrons_with_the_hole": 0.14, "range_of_the_like_atoms'_initial-state_shifts_from_this_one_eV": [-0.03, 0.03], "correction_for_the_hole's_images_already_included_eV": 3.17}}, {"line": "C 1s", "atom": "C6", "which_is": "C in Si(OEt)4, bonded to 3 H and C", "atoms_like_it_with_itself": 4, "bond_lengths_ang": {"H": [1.09, 1.09, 1.09], "C": [1.51]}, "height_over_the_clean_face's_outermost_heavy_atom_ang": 2.3, "binding_energy_eV": {"r²SCAN": 290.19, "HSE06": 290.19, "PBEsol": 290.1}, "shifts": [{"from": "free Si(OEt)4's C bonded to 3 H and C", "eV": {"r²SCAN": -0.24, "HSE06": -0.25, "PBEsol": -0.34}, "initial-state_part_in_r²SCAN_eV": 1.33, "final-state_part_in_r²SCAN_eV": -1.57}], "in_r²SCAN": {"bader_charge_without_and_with_the_hole_e": [0.01, -1.17], "species'_gain_of_bader_electrons_with_the_hole": 0.1, "range_of_the_like_atoms'_initial-state_shifts_from_this_one_eV": [-0.02, 0.27], "correction_for_the_hole's_images_already_included_eV": 2.98}}, {"line": "Si 2p3/2", "atom": "Si7", "which_is": "surface Si bonded to 3 Si, and to O of the species", "atoms_like_it_with_itself": 1, "bond_lengths_ang": {"Si": [2.37, 2.37, 2.41], "species O": [1.87]}, "height_over_the_clean_face's_outermost_heavy_atom_ang": -0.4, "binding_energy_eV": {"r²SCAN": 105.29, "HSE06": 105.37, "PBEsol": 105.3}, "shifts": [{"from": "the substrate's own line", "eV": {"r²SCAN": 1.05, "HSE06": 1.08, "PBEsol": 0.96}, "initial-state_part_in_r²SCAN_eV": 0.91, "final-state_part_in_r²SCAN_eV": 0.14}], "in_r²SCAN": {"bader_charge_without_and_with_the_hole_e": [0.29, -0.48], "correction_for_the_hole's_images_already_included_eV": 2.49}}], "agreement_of_the_functionals": {"shifts_whose_sign_they_agree_on": 6, "shifts_whose_sign_they_disagree_on": 0, "other_shifts_within_0.1_eV_of_zero_in_one_or_more": 2, "their_mean_span": "0.16 eV, or 15% of the shifts' mean size"}, "clean_face's_top_atoms'_binding_energies_in_r²SCAN_eV": ["Si bonded to 3 Si, 0.0 Å deep: 103.74", "Si bonded to 4 Si, 1.5 Å deep: 104.27", "Si bonded to 3 Si, 0.7 Å deep: 104.46"], "structure": {"about": "In Å, with z along the outward normal. The atoms with lines are numbered, and the rest of the species and the slab's nearest atoms follow.", "cell_ang": [[10.872, 0.0, 0.0], [0.0, 10.872, 0.0], [0.0, 0.0, 25.0]], "atoms": ["Si1 0.00 0.00 0.00", "O2 -0.96 -0.15 -1.42", "C3 -0.95 -2.47 0.73", "C4 -2.28 0.56 -1.41", "O5 -0.43 -1.16 1.01", "C6 -0.45 3.57 -0.45", "Si7 -0.37 -0.72 -3.11", "C 3.44 0.40 0.85", "C 2.68 -0.63 0.05", "O 1.51 -0.04 -0.54", "H 2.84 0.76 1.69", "H 3.71 1.25 0.22", "H 4.35 -0.05 1.25", "H 2.38 -1.48 0.66", "H 3.28 -1.01 -0.79", "C -3.21 -0.03 -0.38", "H -4.16 0.49 -0.47", "H -3.38 -1.09 -0.57", "H -2.83 0.11 0.63", "H -2.67 0.43 -2.42", "H -2.07 1.61 -1.23", "C 0.04 -3.54 1.14", "H 0.93 -3.50 0.51", "H 0.33 -3.41 2.18", "H -0.42 -4.52 1.03", "H -1.19 -2.56 -0.33", "H -1.88 -2.57 1.29", "C 0.28 2.67 0.52", "O -0.39 1.41 0.67", "H -1.48 3.75 -0.13", "H 0.07 4.53 -0.51", "H -0.46 3.15 -1.45", "H 1.30 2.49 0.17", "H 0.33 3.11 1.51", "Si 0.51 1.20 -4.18", "Si -2.28 -1.61 -4.19", "Si 1.27 -2.44 -2.69", "Si 6.66 3.09 -2.75", "Si -3.24 -3.26 -2.76", "Si 2.20 2.18 -2.80", "Si 3.73 0.57 -3.47", "Si 5.79 1.40 -4.20", "Si 7.18 -0.12 -5.42", "Si 1.73 -0.11 -5.69", "Si -0.98 -2.82 -5.72", "Si 2.91 -1.50 -4.15", "Si 8.36 3.96 -4.18", "Si 0.37 -4.04 -4.20"]}, "run_times": ["the ground state of a slab in VASP, in PBEsol and then r²SCAN, with its answer to a field (105 atoms): 449 s on 16 vCPUs (Intel Xeon).", "the ground state of a slab in VASP, in PBEsol and then r²SCAN and then HSE06 (105 atoms): 740 s on 16 vCPUs (AMD EPYC).", "a core hole of a slab in VASP, in PBEsol and then r²SCAN, 7 runs (105 atoms): 265 to 441 s each on 16 vCPUs (AMD EPYC, Intel Xeon).", "a core hole of a slab in VASP, in PBEsol and then r²SCAN and then HSE06, 7 runs (105 atoms): 362 to 634 s each on 16 vCPUs (AMD EPYC)."]}